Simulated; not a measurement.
{"formula": "K3YPu2Se6", "space_group": "C2/m", "property": "Bader charges", "method": {"name": "r²SCAN+rVV10, with Bader's analysis of the density", "program": "our DFT code", "known_error": "In our tests on over 100 crystals, our DFT code's and VASP's mean charges of an element differed by 0.01 e in the median, and by about 0.3 e at most, in perchlorates, where our DFT code's match a calculation with all the electrons."}, "notes": ["A Bader charge is not an oxidation state: in a salt it's usually smaller, and in an alloy it also counts how the atoms share the space.", "Our own script averages the atoms' charges, and gives any maximum of the density on a bond between two like atoms of a non-metal or metalloid to those atoms.", "The values leave out spin–orbit coupling.", "The remaining notes are on the crystal's structure and ground state.", "A partly filled 5f shell has several states in r²SCAN, and a calculation can end in one that is up to 0.1 eV per atom above the lowest, with another gap and another ranking of the magnetic orders.", "r²SCAN puts the filled 5f levels of plutonium too high and the empty ones too low, so the real gap may be much wider than r²SCAN's.", "With spin–orbit coupling a gap in r²SCAN+rVV10 is usually too narrow, so it needn't be nearer the real one than the gap without.", "r²SCAN+rVV10 can choose the wrong magnetic order, or give one to a crystal that really has none."], "caution": "The crystal's structure or ground state is in some doubt; see the notes after the results.", "structure": {"cell": {"a": 7.375, "b": 12.78, "c": 7.912, "beta": 108.07}, "sites": [["K", "2a", 0, 0, 0], ["K", "4g", 0, 0.3323, 0], ["Y", "2d", 0, 0.5, 0.5], ["Pu", "4h", 0, 0.1666, 0.5], ["Se", "4i", 0.2417, 0, 0.7095], ["Se", "8j", 0.2339, 0.336, 0.7094]], "relaxed_in": "r²SCAN+rVV10", "starting_structure": "a calculated one from the Alexandria database"}, "values": {"mean_charges_e": {"K": 0.8, "Y": 1.97, "Pu": 1.75, "Se": -1.31}, "mean_basin_volumes_Å3": {"K": 21.4, "Y": 15.5, "Pu": 21.8, "Se": 38.5}}, "ground_state": {"method": "r²SCAN+rVV10", "program": "our DFT code", "energy_above_hull_meV_per_atom": 1, "magnetic_order": "antiferromagnetic"}, "notes_on_the_results": {"notes": ["The remaining notes are on the crystal's structure and ground state.", "The ground state's moments on plutonium are the spins alone, without the orbital moments that spin–orbit coupling brings. The real moments on plutonium, and their order, may be quite different, or they may vanish.", "In its magnetic order, a distortion shifts atoms by up to 0.01 Å, which is averaged out in the structure that is given.", "The ground state's band edges weren't searched for again with spin–orbit coupling, so its gap with that may be too wide."]}, "run_times": {"this_property": ["Our DFT code, r²SCAN+rVV10 single point with Bader charges (48 atoms, 48 k-points, spin-polarised): 7.0 min on 16 vCPUs (Intel Xeon)."]}}